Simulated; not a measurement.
{"formula": "Ag5Au4Sn", "space_group": "C2/m", "property": "plasma frequency and Fermi velocity", "method": {"name": "r²SCAN", "program": "The DFT code and BoltzTraP2 26.3.1", "known_error": "In our tests on 28 metals, its plasma frequencies missed the measured ones by 13% in the median and were mostly too high, most of all in the magnets Fe and FeSn, at 1.7 and 2.6 times the measured."}, "notes": ["BoltzTraP2 interpolated the bands from 7019 irreducible k-points. The sums over the Fermi surface are at 300 K, without spin–orbit coupling. The plasma frequency is Drude's, unscreened. All electrons are taken to have one mean free path λ, which isn't calculated. Correlations that make electrons heavier are left out."], "caution": "The crystal's structure or ground state is in some doubt; see the notes after the results.", "structure": {"cell": {"a": 15.239, "b": 3.015, "c": 8.153, "beta": 105.59}, "sites": [["Ag", "2a", 0, 0, 0], ["Ag", "4i", 0.2007, 0, 0.1011], ["Ag", "4i", 0.3975, 0, 0.7049], ["Au", "4i", 0.2018, 0, 0.6017], ["Au", "4i", 0.3986, 0, 0.1892], ["Sn", "2c", 0, 0, 0.5]], "relaxed_in": "r²SCAN", "starting_structure": "a calculated one from the Alexandria database"}, "values": {"plasma_frequency_eV": 6.87, "rms_fermi_velocity_1e5_m_per_s": 10.7, "resistivity_times_mean_free_path_1e-16_ohm_m2": 11.7, "lowest_plasma_frequency_eV": 6.29, "highest_plasma_frequency_eV": 7.35, "resistivity_times_mean_free_path_along_best_axis_1e-16_ohm_m2": 9.81, "resistivity_times_mean_free_path_along_worst_axis_1e-16_ohm_m2": 14.0}, "ground_state": {"method": "r²SCAN", "program": "dft", "energy_above_hull_meV_per_atom": 66, "magnetic_order": "none"}, "notes_on_the_results": {"notes": ["The plasma frequency is 7.35 eV along b, 6.94 at 4° from the normal to the ab plane and 6.29 at 4° from a, with a root mean square of 6.87. On their own k-mesh, these sums have 0.29 states per eV and atom at the Fermi level.", "The resistivity times λ is 9.81 × 10⁻¹⁶ Ω m² along b, 12.0 normal to the ab plane and 14.0 along a, with a harmonic mean of 11.7.", "The remaining notes are on the crystal's structure and ground state.", "Another structure of this formula, one from Alexandria in space group P-1, lies 36 meV per atom below the crystal."]}, "run_times": {"this_property": ["r²SCAN single point with band energies, 21 runs (10 atoms, 240 k-points): from 16 s (bands at 128 k-points) to 60 s (bands at 320 k-points) on 16 vCPUs, summing to 12 min.", "BoltzTraP2, band interpolation and Boltzmann transport, 4 runs (10 atoms, 6 bands): from 11 s (128 irreducible k-points) to 37 s (2,492 irreducible k-points) on 4 vCPUs (Intel Xeon), summing to 74 s.", "BoltzTraP2, band interpolation and Boltzmann transport (10 atoms, 6 bands, 7,019 irreducible k-points): 2.8 min on 32 vCPUs (Intel Xeon).", "Together these used 4.8 vCPU-hours."]}}